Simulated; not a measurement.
{"step": "RuCl2(CO)3* → RuCl(CO)3* + Cl*", "face": "Ru(0001)", "about": "Part of a network of reactions for the thermal atomic layer deposition of Ru on itself. The slab was cut from the crystal at rev-vdW-DF2's lattice (a = 2.711, c = 4.276 Å), and is 6.4 Å thick, with its lowest 50% of atoms held. In rev-vdW-DF2's tests of this slab with Cl, CO and an adatom, a finer k-mesh than the energies' moved an energy of adsorption by up to 0.01 eV (0.5%), a wider cell (where the site was the same) by 0.01 eV (0.6%), and more held layers by 0.07 eV (3.3%), where the percentages are of those energies' mean size.", "method": "Plane-wave PAW DFT in our DFT code. rev-vdW-DF2 made the structures and vibrations, from starts that learned potentials proposed, and r²SCAN+rVV10, optB88-vdW and RPBE are single points on those structures. optB88-vdW is close kin to rev-vdW-DF2, so their agreement shows little, and RPBE has no dispersion, so it binds large fragments too weakly. A star marks what is adsorbed. Each fragment is alone in its cell on a clean face, where a film that grows is crowded and rough. Energies are electronic, with no zero-point energy unless they say so. The slab is Ru64, with its lowest 32 atoms held, in a cell of 1.02 nm² by 25 Å, with a dipole correction. Its k-mesh is 2×2 shifted for structures and 3×3 shifted for energies, which are extrapolated from a Gaussian smearing of 0.2 eV. Each energy had a search for lower electronic states. rev-vdW-DF2's also tested for a magnet, and the other methods have spin only where it found one. Wavenumbers are with the slab held still, so by the reduced mass the stretch of a bond to one of its atoms is too low, by up to about half where that atom is much the lighter. Reactants and products are each at their lowest found, and apart, from runs that aren't among those timed here. For a metal complex that any cycle doses, a whole silane, H2, O2, O3 and N2O, that is only among the forms in which it lands from the gas. Free molecules and solids were relaxed in rev-vdW-DF2 too, in cells and meshes of their own, and each method has one cutoff for them and the slab. Atoms count as bonded within 1.22 times the sum of their covalent radii plus 0.1 Å, and hollows of different stacking aren't told apart.", "search": "The learned potential PET-MAD began 18 scans and 40 guesses with the bonds half made, and refined the lowest, which it also tried at 24 other places. Another learned potential climbed from 32 copies of the lowest tops. DFT tried 4 of the lowest paths, and a lower one may exist. Moves between sites and conformers are taken to be faster than the step. One calculator jumped between all these structures, which is the likely cause of any warning on its trajectory's energy.", "known_errors": ["Against 15 barriers of small molecules on Ru, Rh, Ir and NiAl, derived from measurements (three are those of functionals that match molecular beams, one of them RPBE), the mean absolute error was 0.41 eV (46% of the mean size) in rev-vdW-DF2, 0.50 (55%) in r²SCAN+rVV10, 0.35 (39%) in optB88-vdW and 0.16 (18%) in RPBE. On average rev-vdW-DF2 put the 7 from the gas 0.56 eV (77%) too low, the 5 splittings on the surface 0.29 eV (31%) too low and the 3 recombinations 0.28 eV (22%) too high. In rev-vdW-DF2, 29 differences between them of over 0.2 eV (0.87 on average) were 58% off, and 86% had the right sign. So rev-vdW-DF2 missed our pass mark (0.2 eV and 25%, with differences under 50% off and 85% right in sign). RPBE met it. Trends between faces are barely tested. No measured case had a halogen, a precursor or a large ligand, or was on Mo or a silicide.", "In all 26 whole reactions that were checked against tabulated enthalpies (of metal halides, carbonyls and RuO₄), all four methods put the way from the gaseous precursor to the film too far uphill, by a mean 1.6 to 1.9 eV a molecule (47% to 57% of the mean size). Their spread doesn't show this error, and how it's shared among the steps is unknown.", "A random 162 steps were searched again on PET-MAD alone, about three times as hard and from another seed. In rev-vdW-DF2 its top was over 0.1 eV lower (about 14% of a typical barrier) in 24, and that much higher in 11. Only 10 of the lower ones were converged saddles that lead to the products, and those were at most 0.5 eV lower.", "As a test of the program alone, VASP made r²SCAN+rVV10 single points on the same structures for 1099 steps of smaller fragments without spin. Its barriers differed from our DFT code's by a mean 0.004 eV (0.6% of their mean size), and by at most 0.03."], "outcome": "The top is a saddle that was converged on DFT's forces, with a negative curvature along its mode. DFT relaxations from its two sides gave the structures before and after it. Those could stop at 0.05 eV/Å, so either may be a shelf and no true minimum.", "top_above_the_reactants_eV": {"rev-vdW-DF2": 0.03, "r²SCAN+rVV10": 0.02, "optB88-vdW": 0.03, "RPBE": 0.01, "range": "0.02 eV, of values near zero (0.01 eV without RPBE)"}, "top_above_the_free_molecule_eV": {"rev-vdW-DF2": -4.81, "r²SCAN+rVV10": -5.35, "optB88-vdW": -4.71, "RPBE": -2.68, "range": "2.67 eV, 61% of their mean size (0.64 eV without RPBE)", "signs": "agree"}, "reaction_energy_eV": {"rev-vdW-DF2": -0.9, "r²SCAN+rVV10": -1.03, "optB88-vdW": -0.8, "RPBE": -0.64, "range": "0.39 eV, 46% of their mean size (0.23 eV without RPBE)", "signs": "agree"}, "rates": {"about": "By transition-state theory, at kT/h over the highest in free energy of the top and the two sides, with no tunnelling, diffusion or count of equivalent paths. Where two fragments meet, a constant is per site, and is to be multiplied by both coverages. The adsorbate's atoms vibrate harmonically on a rigid slab, with imaginary modes and those under 50 cm⁻¹ raised to that, which understates the entropy of what is loosely bound.", "°C": [200, 300, 400], "forward": {"rev-vdW-DF2_zero_point_change_to_the_top_eV": 0.0, "rev-vdW-DF2_prefactor_over_the_top_at_300_°C_per_s": "1.9e+12", "log10_rate_constant_per_s": {"rev-vdW-DF2": [12.0, 12.1, 12.1], "r²SCAN+rVV10": [12.1, 12.1, 12.1], "optB88-vdW": [12.0, 12.0, 12.1], "RPBE": [12.2, 12.2, 12.2], "range": [0.2, 0.2, 0.1], "range_without_RPBE": [0.1, 0.1, 0.0]}}, "backward": {"rev-vdW-DF2_zero_point_change_to_the_top_eV": 0.0, "rev-vdW-DF2_prefactor_over_the_top_at_300_°C_per_s": "6.8e+13", "log10_rate_constant_per_s": {"rev-vdW-DF2": [3.9, 5.7, 6.9], "r²SCAN+rVV10": [2.5, 4.5, 6.0], "optB88-vdW": [4.9, 6.5, 7.6], "RPBE": [6.8, 8.0, 8.9], "range": [4.3, 3.5, 2.9], "range_without_RPBE": [2.4, 2.0, 1.6]}}, "from_the_gas": {"about": "Of an ideal gas that is trapped at every collision, and then either leaves or takes this step, on 15 sites a nm².", "collisions_per_site_and_s_at_10_Pa": [5000.0, 4600.0, 4200.0], "log10_chance_per_collision": {"rev-vdW-DF2": [0.0, 0.0, 0.0], "r²SCAN+rVV10": [0.0, 0.0, 0.0], "optB88-vdW": [0.0, 0.0, 0.0], "RPBE": [0.0, 0.0, 0.0], "range": [0.0, 0.0, 0.0], "range_without_RPBE": [0.0, 0.0, 0.0]}}}, "in_rev-vdW-DF2": {"apart": {"RuCl2(CO)3*": "Ru to 3 Ru; C to 1 Ru (×2); Cl to 2 Ru (×2)", "RuCl(CO)3*": "Ru to 3 Ru; C to 1 Ru (×2); C to 3 Ru; Cl to 1 Ru", "Cl*": "Cl to 3 Ru"}, "along_the_path": {"before": {"eV_against_the_top_on_the_structures_mesh": -0.01, "parting_Ru1–Cl9_Å": 2.79, "bonded": "Ru to 3 Ru; C to 1 Ru (×2); Cl to 2 Ru (×2)"}, "top": {"eV_against_the_top_on_the_structures_mesh": 0.0, "parting_Ru1–Cl9_Å": 3.18, "bonded": "Ru to 3 Ru; C to 1 Ru (×2); Cl to 3 Ru; Cl to 2 Ru"}, "after": {"eV_against_the_top_on_the_structures_mesh": -0.41, "parting_Ru1–Cl9_Å": 5.13, "bonded": "Ru to 3 Ru; C to 2 Ru (×2); O to 1 Ru (×2); Cl to 3 Ru (×2)"}}, "at_the_top": {"bonds_to_the_slab_Å": {"Ru1–Ru(s)": [2.63, 2.76, 2.78], "C2–Ru(s)": [2.09], "C6–Ru(s)": [2.16], "Cl8–Ru(s)": [2.47, 2.54, 2.8], "Cl9–Ru(s)": [2.45, 2.45]}, "own_bonds_Å": {"Ru1–C2": 1.99, "C2–O3": 1.19, "Ru1–C4": 1.94, "C4–O5": 1.15, "Ru1–C6": 1.95, "C6–O7": 1.19, "Ru1–Cl8": 2.69}, "bader_charge_e": -1.16, "bader_charges_e": {"Ru1": 0.59, "C2": 0.74, "O3": -1.1, "C4": 0.95, "O5": -1.08, "C6": 0.74, "O7": -1.1, "Cl8": -0.45, "Cl9": -0.45}, "work_function_eV": {"clean": 5.3, "with_it": 5.73}, "d_band_centre_of_the_bonded_atoms_when_clean_eV": -1.46, "largest_move_of_a_slab_atom_Å": 0.09, "wavenumbers_cm-1": "33i 38 41 48 62 81 91 118 129 136 147 181 199 216 243 320 360 388 404 405 434 441 453 524 1732 1752 2009", "structure_Å": "Ru1 0.00 0.00 2.24; C2 0.47 -1.93 2.16; O3 0.79 -2.82 2.87; C4 -0.07 0.12 4.17; O5 -0.06 0.18 5.32; C6 1.88 0.53 2.21; O7 2.87 0.72 2.84; Cl8 -2.66 -0.37 2.06; Cl9 -1.13 2.96 2.07; Ru(s) 1.60 0.61 0.07; Ru(s) 0.24 -1.75 0.09; Ru(s) -1.11 0.59 -0.08; Ru(s) -2.51 -1.74 0.01; Ru(s) -3.84 0.59 0.02; Ru(s) 0.21 2.99 0.02; Ru(s) -2.46 2.98 0.02"}}, "notes": ["Past the top further bonds part, to give Ru(CO)3* + 2 Cl*, so the path doesn't end at the equation's products, and any backward rate follows only from detailed balance."], "doubts": ["Some of these results are doubtful; see the notes after them."], "notes_on_the_results": {"doubts": ["RuCl(CO)3* has a ligand that touches its Ru only by another atom than the usual C, which is 2.65 Å away.", "On PET-MAD the molecule broke as it landed in 61 of 112 tries, so it probably also has a faster way to split than this one."]}, "run_times": ["a search for a fragment's poses with the learned potential PET-MAD (73 atoms): 841 s on 16 vCPUs (AMD EPYC).", "a search for a step's saddles with the learned potential PET-MAD (73 atoms): 535 s on 16 vCPUs (AMD EPYC).", "rev-vdW-DF2 search for a saddle and its ends in our DFT code, with the learned potential PET-MAD choosing the steps, 2 runs (73 atoms): 648 to 3,186 s each on 16 vCPUs (AMD EPYC).", "rev-vdW-DF2 relaxation of a slab in our DFT code (64 atoms): 29 s on 16 vCPUs (AMD EPYC).", "rev-vdW-DF2 single point on a slab in our DFT code, with a search for lower electronic states, 3 runs (64 to 73 atoms): 18 to 379 s each on 16 vCPUs (AMD EPYC).", "r²SCAN+rVV10 single point on a slab in our DFT code, with a search for lower electronic states, 2 runs (64 to 73 atoms): 115 to 224 s each on 16 vCPUs (AMD EPYC).", "optB88-vdW single point on a slab in our DFT code, with a search for lower electronic states, 2 runs (64 to 73 atoms): 35 to 134 s each on 16 vCPUs (AMD EPYC).", "RPBE single point on a slab in our DFT code, with a search for lower electronic states, 2 runs (64 to 73 atoms): 31 to 64 s each on 16 vCPUs (AMD EPYC).", "searches for saddles and their ends with a learned potential, and not DFT (73 atoms): 28 s on one shared H100.", "rev-vdW-DF2 force constants of an adsorbate by finite differences in our DFT code, 2 runs (73 atoms): 521 to 690 s each on 16 vCPUs (AMD EPYC)."]}